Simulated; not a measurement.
{"reaction": "[Y(SH)3]2 → 2 Y(SH)3", "what": "Splitting the dimer of tris(sulfanyl)yttrium, in the gas", "ligands": {"SH": "sulfanyl"}, "about": "Each species is calculated as one uncharged molecule in vacuum, in its lowest form found, whatever its form in a real solid, liquid or vapour. Molecules are chosen to fill series, and some have never been made.", "series": ["Splitting the dimer of M(SH)3, in the gas", "Splitting the dimer of YZ3, in the gas"], "method": {"program": "The DFT code, in Gaussian basis sets, with all electrons and scalar relativity (X2C).", "structures": "Shapes, conformers and spins were searched with the learned potential OrbMol-v2. The lowest few of each spin were then relaxed in PBE0-D3(BJ), which also gave the harmonic vibrations. That used x2c-TZVPPall on C and H, and the energies' basis on other atoms.", "energies": "Single points on those structures, each with a search for lower electronic states, in x2c-TZVPPall (quadruple zeta from K on) with added diffuse functions, and with no counterpoise correction. Open shells are unrestricted, and so is a singlet where that lowers it. Each species has the spin that is lowest in ωB97M-V, which is the main method. ωB97M(2) is a double hybrid.", "CCSD(T)": "On restricted Hartree–Fock orbitals, in x2c-TZVPPall, plus MP2's change on going to x2c-QZVPPall with added diffuse functions. Hf to Hg instead have cc-pwCVTZ-PP and cc-pwCVQZ-PP, with core potentials. The valence is correlated, with any shells just under it, and the rest is frozen. It isn't extrapolated to a complete basis.", "thermal_terms": "An ideal gas at 1 bar, of rigid rotors with PBE0-D3(BJ)'s unscaled harmonic vibrations. The entropy of modes under about 100 cm⁻¹ is damped by Grimme's formula. Only one conformer counts, so entropies and free energies of floppy molecules are rough. All the methods share these terms, and the spin–orbit shift.", "charges_and_bond_orders": "Intrinsic charges and spin populations come from the DFT code's own form of intrinsic atomic orbitals, and bond orders are Wiberg–Mayer indices in similar orbitals.", "spin_orbit_coupling": "Its shift is that of self-consistent two-component PBE0, in a triple-zeta basis with spin–orbit core potentials on heavy atoms. A light degenerate radical has its first-order lowering instead, and a free F, Cl or Br atom has its hydride's shift plus that lowering (an atom's from the DFT code's built-in PBE atom)."}, "check_against_measurements": "This reaction counts as unchecked, as the check had too few cases like it. On 20 measured enthalpies of splitting dimers (halides of Li, Na, K, Al, Ga, In, Sn and Fe, and Al2Me6), ωB97M-V is off by a mean of 5 kJ/mol (3.1%), and passes the marks that were set beforehand.", "check_of_the_search": "Of 139 random reactions that were searched again, with 2.5 times the effort and other random starts, 0 of 263 species and 2 of 32 saddles came out over 4 kJ/mol lower. The largest fall in a barrier was 41 kJ/mol (13%). The reaction enthalpies moved by a mean of 0.1 kJ/mol (0.04%). That leaves out 1 whose repeat hadn't ended.", "products_less_reactants": {"enthalpy_at_298_K_kJ_per_mol": {"ωB97M-V": 271.2, "PBE0-D3(BJ)": 273.5, "r²SCAN-D4": 260.3, "ωB97M(2)": 280.0, "CCSD(T)": 278.2}, "agreement": "The 5 values agree on its sign. They span 20 kJ/mol, or 7% of ωB97M-V's.", "its_parts_kJ_per_mol": {"ωB97M-V electronic energy": 282.1, "spin–orbit shift": -0.1, "PBE0-D3(BJ) zero-point energy": -14.3, "heating to 298 K": 3.4}, "PBE0-D3(BJ)_entropy_at_298_K_J_per_mol_K": 207, "ωB97M-V_Gibbs_energy_at_1_bar_kJ_per_mol": {"298 K": 209, "500 K": 167, "700 K": 125}, "D3(BJ)_dispersion's_part_of_PBE0's_value_kJ_per_mol": 33.0}, "ceilings_on_the_rate": {"method": "A rough ceiling, as no path was searched: the equilibrium constant, times the rate at which the two products would rejoin if every collision of hard spheres 5 Å across did so, and at most kT/h. A barrier to rejoining, a change of spin or the need to line up makes the real rate lower, perhaps by powers of ten. It's the forward rate alone, in the high-pressure limit, so a small molecule at a reactor's pressure can be far slower, and a surface far faster. The rates aren't checked against measurements, and an error of 10 kJ/mol changes one 8-fold at 300 °C. The methods share their entropies, whose error can be tenfold too, and isn't in the spread.", "200 °C": {"log10_of_the_rate_per_s": {"ωB97M-V": -9.7, "PBE0-D3(BJ)": -10.0, "r²SCAN-D4": -8.5, "ωB97M(2)": -10.7, "CCSD(T)": -10.5}, "spread_across_methods_in_powers_of_ten": 2.2, "in_ωB97M-V": {"set_by": "the products' parting", "ΔH_kJ_per_mol": 270, "log10_of_the_prefactor_of_exp(−ΔH/RT)_per_s": 20.1}}, "300 °C": {"log10_of_the_rate_per_s": {"ωB97M-V": -4.5, "PBE0-D3(BJ)": -4.7, "r²SCAN-D4": -3.5, "ωB97M(2)": -5.3, "CCSD(T)": -5.2}, "spread_across_methods_in_powers_of_ten": 1.8, "in_ωB97M-V": {"set_by": "the products' parting", "ΔH_kJ_per_mol": 269, "log10_of_the_prefactor_of_exp(−ΔH/RT)_per_s": 20.0}}, "400 °C": {"log10_of_the_rate_per_s": {"ωB97M-V": -0.9, "PBE0-D3(BJ)": -1.1, "r²SCAN-D4": 0.0, "ωB97M(2)": -1.6, "CCSD(T)": -1.4}, "spread_across_methods_in_powers_of_ten": 1.5, "in_ωB97M-V": {"set_by": "the products' parting", "ΔH_kJ_per_mol": 268, "log10_of_the_prefactor_of_exp(−ΔH/RT)_per_s": 19.9}}}, "species": [{"species": "[Y(SH)3]2", "name": "tris(sulfanyl)yttrium dimer", "formula": "H6S6Y2", "spin": "singlet", "starts_relaxed": {"by the learned potential": 88, "by DFT, until clearly higher": 4}, "in_PBE0-D3(BJ)": {"bonds_to_the_centre": [{"ligand": "SH", "count": 4, "binds": "bridging", "distances_Å": {"Y–S": [2.752, 2.784]}, "sum_of_those_bonds'_orders": 1.07, "ligand's_intrinsic_charge_e": -0.34}, {"ligand": "SH", "count": 2, "distances_Å": {"Y–S": 2.556}, "bond_order": 0.96, "relaxed_force_constant_N_per_m": 153, "ligand's_intrinsic_charge_e": -0.38}], "angles_degrees": {"S–Y–S": [71, 109, 111, 124, 125, 126]}, "distance_between_the_centres_Å": 3.163, "bond_order_between_the_centres": 0.1, "centre's_charge_e": {"intrinsic": 1.05, "Bader": 2.01}, "dipole_moment_D": 0.57, "highest_filled_level_eV": -7.39, "orbital_gap_eV": 4.78, "zero_point_energy_kJ_per_mol": 145.9, "entropy_at_298_K_J_per_mol_K": 571, "strongest_harmonic_infrared_bands_[cm⁻¹,km/mol]": [[281, 115], [325, 195], [415, 70], [479, 38], [558, 50]], "atoms_Å": "Y 0.000 0.000 0.000; S -0.821 -2.110 -1.621; H -2.161 -2.107 -1.508; S 0.498 2.237 -1.575; H 1.836 2.242 -1.722; S 2.006 -0.596 -1.791; H 1.997 -1.941 -1.827; Y -0.311 0.124 -3.145; S -2.317 0.715 -1.303; H -2.308 2.058 -1.235; S -0.543 0.185 -5.689; H -0.462 -1.160 -5.729; S 0.247 -0.111 2.541; H -1.076 0.097 2.688"}}, {"species": "Y(SH)3", "name": "tris(sulfanyl)yttrium", "formula": "H3S3Y", "spin": "singlet", "starts_relaxed": {"by the learned potential": 36, "by DFT, until clearly higher": 4}, "in_PBE0-D3(BJ)": {"bonds_to_the_centre": [{"ligand": "SH", "count": 3, "distances_Å": {"Y–S": 2.544}, "bond_order": 1.01, "relaxed_force_constant_N_per_m": 155, "ligand's_intrinsic_charge_e": -0.39}], "angles_degrees": {"S–Y–S": [120]}, "centre's_charge_e": {"intrinsic": 1.18, "Bader": 2.02}, "dipole_moment_D": 0.01, "highest_filled_level_eV": -7.59, "orbital_gap_eV": 5.2, "zero_point_energy_kJ_per_mol": 65.8, "entropy_at_298_K_J_per_mol_K": 389, "strongest_harmonic_infrared_bands_[cm⁻¹,km/mol]": [[161, 28], [340, 178], [446, 55], [2673, 10]], "atoms_Å": "Y 0.000 0.000 0.000; S 2.303 -0.300 -1.038; H 2.332 1.000 -1.392; S -1.132 2.277 -0.055; H -2.202 1.781 0.596; S -1.172 -1.978 1.088; H -0.128 -2.779 0.797"}}], "notes_on_the_results": {"remarks": ["The dimer is bridged by 4 SH."]}, "run_times": ["search over shapes, conformers and spins, with the learned potential OrbMol-v2, 2 runs (7 to 14 atoms): 26 to 194 s each on 4 vCPUs (AMD EPYC).", "PBE0-D3(BJ) relaxations and vibrations, in the DFT code (14 atoms): 1,832 s on 8 vCPUs (AMD EPYC).", "single points in four functionals, with PBE0's charges and bond orders, in the DFT code (14 atoms): 226 s on 8 vCPUs (AMD EPYC).", "PBE0-D3(BJ) relaxations and vibrations, in the DFT code (7 atoms): 294 s on 4 vCPUs (AMD EPYC).", "single points in four functionals, with PBE0's charges and bond orders, in the DFT code (7 atoms): 82 s on 4 vCPUs (AMD EPYC).", "PBE0 single points without and with spin–orbit coupling, in the DFT code (14 atoms): 44 s on 8 vCPUs (AMD EPYC).", "CCSD(T) in a triple-zeta basis, and MP2 in a quadruple-zeta one, in the DFT code (14 atoms): 440 s on 32 vCPUs (AMD EPYC).", "PBE0 single points without and with spin–orbit coupling, in the DFT code (7 atoms): 9 s on 4 vCPUs (AMD EPYC).", "CCSD(T) in a triple-zeta basis, and MP2 in a quadruple-zeta one, in the DFT code (7 atoms): 43 s on 8 vCPUs (AMD EPYC)."]}